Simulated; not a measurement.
{"formula": "BaGaSn", "space_group": "P6_3/mmc", "property": "core-level shift in X-ray photoemission", "of": {"line": "Ba 3d", "reference": "barium, in space group 229"}, "method": {"name": "r²SCAN without spin–orbit coupling, with a core electron lifted to the Fermi level on one atom in a supercell of 108 atoms, and the valence electrons relaxed (ΔSCF). Our own script subtracts the reference crystal's result", "program": "VASP 6.6.1", "known_error": "In our tests on 43 lines of metals it missed the measured shifts by 0.3 eV on average, and Pd's and Pt's in intermetallics were about 0.6 too high."}, "notes": ["The sites of Ba are numbered as the structure lists them, and a value without a site is the mean over its atoms.", "A positive shift is a higher binding energy than the reference's. The initial-state part is from the level's depth in the ground state, and the screening part is positive where the hole is screened less well than in the reference. Satellites, vibrations and surfaces are left out.", "The level's depth is from the crystal's own cell, and the screening part from two runs of the supercell with the same settings, with the hole and without. There the hole's atom is a species of its own, and the others may have softer PAW files.", "The reference was calculated at its measured structure."], "caution": "The crystal's structure or ground state is in some doubt; see the notes after the results.", "values": {"binding_energy_from_the_fermi_level_eV": 779.94, "binding_energy_shift_eV": -0.56, "initial_state_part_eV": -0.93, "screening_part_eV": 0.37, "binding_energy_from_the_fermi_level_by_site_eV": {"Ba1": 780.15, "Ba2": 779.72}, "binding_energy_shift_by_site_eV": {"Ba1": -0.35, "Ba2": -0.78}, "initial_state_part_by_site_eV": {"Ba1": -0.7, "Ba2": -1.16}, "screening_part_by_site_eV": {"Ba1": 0.35, "Ba2": 0.38}, "counted_from": "the Fermi level", "reference_counted_from": "the Fermi level"}, "structure": {"cell": {"a": 4.619, "c": 20.735}, "sites": [["Ba", "2a", 0, 0, 0], ["Ba", "2b", 0, 0, 0.25], ["Ga", "4f", "1/3", "2/3", 0.1475], ["Sn", "4f", "1/3", "2/3", 0.6161]], "relaxed_in": "r²SCAN", "starting_structure": "a calculated one from the Alexandria database"}, "ground_state": {"method": "r²SCAN", "program": "our DFT code", "energy_above_hull_meV_per_atom": 0, "magnetic_order": "none"}, "notes_on_the_results": {"notes": ["The remaining notes are on the crystal's structure and ground state.", "Learned potentials relaxed some other structures of this formula and put them higher, and DFT didn't calculate them, so one may still be lower."]}, "run_times": {"this_property": ["VASP, r²SCAN ground state with its core levels, 2 runs: 29 s (1 atom, 15×15×15 k-mesh) and 13 min (12 atoms, 363 k-points) on 16 vCPUs.", "VASP, r²SCAN ΔSCF core-level binding energy from a ground state and a core-hole run, 3 runs: from 5.8 min (27 atoms, 3×3×3 k-mesh) to 45 min (108 atoms, 18 k-points) on 16 vCPUs, summing to 97 min.", "Together these used 29 vCPU-hours.", "Its runs, timed or not, include those on its reference."]}}